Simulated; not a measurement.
{"subject": "Diffusion of one Al adatom on one layer of pseudomorphic Al on Ru(0001)", "series": ["Adatoms on one layer of pseudomorphic Al on Ru(0001), in which the adatom changes", "Al adatoms on Ru(0001), with a pseudomorphic cap beneath them, in which the cap changes"], "substrate": "The cell has Al₁₆Ru₄₈ and one adatom, in 10.79 × 10.79 Å at 60°, and is 21.9 Å high. It was cut from the hcp crystal (a = 2.697 Å in r²SCAN+rVV10, and r²SCAN+rVV10's c/a of 1.577), with close-packed rows along x, and its lowest 32 atoms are held. The added element's arrangement is a chosen model, begun on the sites that continue the metal's own stacking, and wasn't compared with others, such as mixed, clustered or misfitted ones. The clean slab was relaxed in each semilocal method, also from one random shake, which found nothing lower by over 0.02 eV. No other reconstruction was tried, whatever the real face does.", "method": {"r²SCAN+rVV10": "Plane-wave PAW in the DFT code, with a cutoff of 450 eV (the middle of a smooth one), 3 × 3 k-points centred on Γ, Gaussian smearing of 0.15 eV extrapolated to zero, and a dipole correction. Sites and saddles were run without spin, unless a test of each found a lower magnetic state. Each site and saddle is converged to 0.03 eV/Å on DFT's own forces, and each saddle's DFT curvature along its path is negative or nearly zero, unless a doubt says otherwise. Forces had an SCF tolerance of 1e-6 eV an atom, which is looser than the default. Each energy had the default, and the program's search for lower electronic states.", "PBEsol": "Converged in the same way at its own lattice constant (-0.2%), with a cutoff of 420 eV. Its points began at r²SCAN+rVV10's, and it had no search of its own for other sites or paths.", "RPBE": "Converged in the same way at its own lattice constant (+1.4%), with a cutoff of 420 eV. Its points began at r²SCAN+rVV10's, and it had no search of its own for other sites or paths.", "search": "The learned potential PET-MAD-S v1.6.0 and then PET-OMAD-S v1.0.0, corrected to this case's 11 r²SCAN+rVV10 points, proposed the structures. From 6 unlike places it found 2 sites and traced 2 paths between sites, and 4 exchanges with one surface atom, of which DFT followed the lowest if it came within about 0.6 eV of the hops. Every energy here is DFT's, but which sites a saddle joins, and the stability of each point in other directions, rest on that corrected potential. An exchange that DFT didn't follow can still end far below the adatom's lowest site.", "left_out": "The energies have no zero-point or thermal part, and no spin–orbit coupling. The cell is neutral, and the surface has no defects but those named."}, "known_errors": ["No measurement on a strained, capped, alloyed or partly covered metal was compared. Against 87 measured barriers on flat faces, mostly of metals, r²SCAN+rVV10's median error is 26% (0.08 eV), more often too high than too low, which misses our mark of 20%. Between cases that share an adatom or a substrate and differ by over 0.1 eV, it has the right order in 169 of 186 pairs, with a mean error of 47% of the mean difference. The measurements have errors too, and those of different laboratories sometimes differ severalfold. On the 67 that all three have, the median errors are 25% in r²SCAN+rVV10, 26% in PBEsol and 19% in RPBE.", "Against 26 measured adsorption energies of metal atoms, nearly all on metals, r²SCAN+rVV10's median error is 26% (0.53 eV; always guessing the measured median gives 15%), and it binds too strongly in 21. That misses our mark of 10%.", "A harder search from other starts, begun on another potential, was made for 24 random cases of this sort. It changed none of 31 barriers by over 0.03 eV, and 2 more had a value in only one of the searches. Rearranged structures are only met by chance, and it met one over 0.1 eV below the usual search's lowest in 1 of those cases. In one its lowest site was 1.6 eV (20%) higher.", "In 15 random cases on flat metals, two more layers with a finer k-mesh and more vacuum changed barriers by a mean of 0.01 eV (2% of their mean size) and at most 0.03 eV, and adsorption energies by a mean of 0.04 eV (1% or less of their mean size) and at most 0.14 eV. In 1 case the larger cell gave no barrier. In one more the two cells' lowest sites were unlike structures, 2.8 eV apart.", "In 11 random cases on flat metals, a wider cell changed barriers by a mean of 0.01 eV (3% of their mean size) and at most 0.07 eV, and adsorption energies by a mean of 0.04 eV (1% of their mean size) and at most 0.11 eV. In one more the two cells' lowest sites were unlike structures, 1.1 eV apart."], "meanings": "An adsorption energy is from the clean slab and the free atom, and is negative where the atom binds. A barrier for hopping is the highest saddle on the lowest route that was found from the adatom's lowest site to a copy of it, less that site's energy. A structure counts as rearranged, and not as a site, if an atom of the slab has left its place, or if the adatom lies over 2 Å below where it would touch the slab from above (by covalent radii).", "energies_eV": {"barrier for hopping, in the easiest direction": {"r²SCAN+rVV10": 0.23, "PBEsol": 0.211, "RPBE": 0.205}, "adsorption energy": {"r²SCAN+rVV10": -2.736, "PBEsol": -2.841, "RPBE": -2.374}}, "agreement_between_methods": ["The barrier for hopping spans 0.025 eV among these 3 methods, or 12% of their mean size.", "The adsorption energy spans 0.467 eV among these 3 methods, or 18% of their mean size.", "They agree on the sign of each energy that more than one of them gives."], "rates_per_second": {"about": "At 25, 100, 250 and 400 °C, for crossing one copy of that saddle from the site that its barrier counts from, by transition-state theory with no tunnelling or recrossing. Every method takes r²SCAN+rVV10's prefactors, which treat the adatom alone, on a held slab, as a quantum harmonic oscillator. The prefactors haven't been checked against measurements, and an error of 0.1 eV in a barrier changes a rate 49-fold at 25 °C and 5.6-fold at 400 °C.", "hopping, in the easiest direction": {"prefactor": "7.1e12, 7.0e12, 7.0e12, 6.9e12 (from vibrations of 3.6, 3.6 and 5.8 THz at the site, and 2.0 and 5.4 THz across the saddle)", "r²SCAN+rVV10": "9.2e8, 5.5e9, 4.2e10, 1.3e11", "PBEsol": "1.9e9, 9.9e9, 6.5e10, 1.8e11", "RPBE": "2.4e9, 1.2e10, 7.4e10, 2.0e11", "fastest_over_slowest": "2.6, 2.2, 1.7, 1.5"}}, "routes_in_r²SCAN+rVV10": {"barrier for hopping, in the easiest direction": "Routes of this height span the whole plane. On the corrected potential one of them has 1 move, of 2.7 Å, and advances by (2.7, 0.0) Å."}, "sites_and_saddles_in_r²SCAN+rVV10": {"lowest site": {"place": "an hcp hollow (above an atom of the second layer)", "nearest_neighbours_A": "3 Al at 2.70", "height_over_the_clean_slab's_outermost_atom_A": 2.2, "most_displaced_atom_of_the_slab": "Al, by 0.03 Å", "adatom's_Hirshfeld_moment_muB": 0.0, "change_in_the_work_function_eV": 0.07, "atoms_around_the_adatom_A": "Al 0.00 0.00 0.00; Al 1.37 -0.79 -2.19; Al -1.37 -0.79 -2.19; Al 0.00 1.58 -2.19; Al 0.00 -3.11 -2.19; Al 2.69 1.56 -2.19; Al -2.69 1.56 -2.19"}, "saddle of the hop": {"energy_over_the_lowest_site_eV": 0.23, "place": "an fcc hollow (above no atom of the second layer)", "nearest_neighbours_A": "1 Al at 2.78, 1 Al at 2.79, 1 Al at 2.85", "height_over_the_clean_slab's_outermost_atom_A": 2.33, "most_displaced_atom_of_the_slab": "Al, by 0.03 Å", "adatom's_Hirshfeld_moment_muB": 0.0, "change_in_the_work_function_eV": 0.14, "adatom's_rough_share_of_the_motion_along_the_path": 0.94, "atoms_around_the_adatom_A": "Al 0.00 0.00 0.00; Al -1.35 0.67 -2.34; Al 1.37 0.67 -2.34; Al 0.01 -1.66 -2.31; Al 0.01 2.99 -2.31; Al -2.68 -1.67 -2.32; Al 2.71 -1.67 -2.32"}}, "clean_surface": {"work_function_eV": {"r²SCAN+rVV10": 4.44, "PBEsol": 4.39, "RPBE": 4.27}, "top_layer's_d_band_centre_from_the_Fermi_level_eV": {"r²SCAN+rVV10": {"Ru": -1.91}}}, "free_atom": {"moment_muB": {"r²SCAN+rVV10": 1.0, "PBEsol": 1.0, "RPBE": 1.0}}, "run_times": ["r²SCAN+rVV10 relaxation of a bulk metal in the DFT code (2 atoms): 12 s on 8 vCPUs (AMD EPYC).", "r²SCAN+rVV10 relaxation of a clean slab (64 atoms): 283 s on 16 vCPUs (AMD EPYC).", "search for sites and paths on the learned potential PET-MAD-S v1.6.0 (65 atoms): 124 s on 8 vCPUs (AMD EPYC).", "r²SCAN+rVV10 single points that steer the search in the DFT code, 3 runs (65 atoms): 33 to 166 s each on 16 vCPUs (Intel Xeon).", "search for sites and paths on the learned potential PET-OMAD-S v1.0.0, corrected to the DFT points so far, 2 runs (65 atoms): 160 to 197 s each on 8 vCPUs (AMD EPYC, Intel Xeon).", "r²SCAN+rVV10 points that settle a minimum, and its search for lower states, in the DFT code (65 atoms): 985 s on 16 vCPUs (AMD EPYC 9755).", "r²SCAN+rVV10 points that settle a saddle, and its search for lower states, in the DFT code (65 atoms): 771 s on 16 vCPUs (AMD EPYC 9755).", "r²SCAN+rVV10 single point of a clean slab, with the search for lower states, in the DFT code (64 atoms): 360 s on 16 vCPUs (AMD EPYC).", "r²SCAN+rVV10 states of a free atom in the DFT code (1 atoms): 222 s on 8 vCPUs (AMD EPYC).", "r²SCAN+rVV10 single points for the adatom's vibrations in the DFT code, 2 runs (65 atoms): 158 to 451 s each on 16 vCPUs (Intel Xeon, Intel Xeon Platinum 8488C).", "PBEsol relaxation of a bulk metal in the DFT code (2 atoms): 8 s on 8 vCPUs (AMD EPYC).", "PBEsol relaxation of a clean slab, 2 runs (64 atoms): 21 to 128 s each on 16 vCPUs (AMD EPYC).", "PBEsol single point of a clean slab, with the search for lower states, in the DFT code (64 atoms): 141 s on 16 vCPUs (AMD EPYC).", "PBEsol states of a free atom in the DFT code (1 atoms): 65 s on 8 vCPUs (AMD EPYC).", "PBEsol points that settle a minimum, and its search for lower states, in the DFT code (65 atoms): 268 s on 16 vCPUs (Intel Xeon).", "PBEsol points that settle a saddle, and its search for lower states, in the DFT code (65 atoms): 465 s on 16 vCPUs (Intel Xeon).", "RPBE relaxation of a bulk metal in the DFT code (2 atoms): 8 s on 8 vCPUs (AMD EPYC).", "RPBE relaxation of a clean slab, 2 runs (64 atoms): 14 to 149 s each on 16 vCPUs (AMD EPYC).", "RPBE single point of a clean slab, with the search for lower states, in the DFT code (64 atoms): 157 s on 16 vCPUs (AMD EPYC).", "RPBE states of a free atom in the DFT code (1 atoms): 41 s on 8 vCPUs (AMD EPYC).", "RPBE points that settle a minimum, and its search for lower states, in the DFT code (65 atoms): 209 s on 16 vCPUs (Intel Xeon).", "RPBE points that settle a saddle, and its search for lower states, in the DFT code (65 atoms): 216 s on 16 vCPUs (AMD EPYC)."]}